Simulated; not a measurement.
{"formula": "Ca2AlF7", "space_group": "Pnma", "property": "vacancy", "of": {"defect": "F vacancy", "site": ["F", "4c", 0.0967, 0.25, 0.6263], "charge": 0}, "method": {"name": "r²SCAN supercell, relaxed in a fixed cell", "program": "dft", "known_error": "In 25 pure metals the vacancy's energy was 0.3 eV from the measured one on average and up to 1.1 eV off, and five vacancies other than O's in compounds with a gap were 0.2 to 1.1 eV too low; no alloy or metallic compound was checked, and of magnetic compounds only two oxides, whose O vacancies were 0.3 and 0.9 eV too high."}, "notes": ["It is in a supercell of 80 atoms that repeats every 10.4 Å.", "In the compound the chemical potential of F is at most its element's, and wherever it is lower, the vacancy costs less by as much.", "Only the neutral defect was calculated, though in a crystal with a gap a charged one may cost less.", "An element's sites are numbered in the order in which the structure lists them.", "The remaining notes are on the crystal's structure and ground state.", "The gap of a halide in r²SCAN is typically 25 to 35% too narrow, by our tests."], "structure": {"cell": {"a": 7.677, "b": 6.987, "c": 9.525}, "sites": [["Ca", "4c", 0.1161, 0.25, 0.2415], ["Ca", "4c", 0.3044, 0.25, 0.8936], ["Al", "4c", 0.3118, 0.25, 0.5564], ["F", "4c", 0.0331, 0.25, 0.0088], ["F", "4c", 0.0967, 0.25, 0.6263], ["F", "4c", 0.374, 0.25, 0.1281], ["F", "8d", 0.1294, 0.5712, 0.1853], ["F", "8d", 0.2485, 0.5736, 0.9246]], "relaxed_in": "r²SCAN", "starting_structure": "a measured one from the Crystallography Open Database"}, "values": {"formation_energy_with_its_atom_put_in_its_element_eV": 6.98, "the_same_with_no_atom_moved_eV": 7.0, "element_as": "F₂ molecules", "change_of_net_moment_muB": 1.0}, "ground_state": {"method": "r²SCAN", "program": "dft", "energy_above_hull_meV_per_atom": 1, "magnetic_order": "none"}, "notes_on_the_results": {"notes": ["Of the sites that DFT relaxed, the cheapest is F2.", "Relaxing moves the nearest atom, Al, by 0.04 Å inwards.", "The crystal's gap in r²SCAN is 8.17 eV, and the vacancy leaves 1.0 electrons in it, about 5.7 eV above the valence band, and 1.0 empty states in it, about 7.6 eV above the valence band.", "A learned potential (PET-OMat) gave DFT its first guesses, and found no other low minimum by pushing the atoms around this vacancy. Also relaxed: F3, 0.05 eV higher (its largest move is Ca's 0.09 Å and its highest filled level lies about 6.0 eV above the valence band); F4, 0.14 eV higher (its largest move is F's 0.07 Å and its highest filled level lies about 5.6 eV above the valence band); F5 from the undistorted crystal, 0.15 eV higher (its largest move is F's 0.07 Å and its highest filled level lies about 5.4 eV above the valence band); F1, 0.20 eV higher."]}, "run_times": {"this_property": ["The learned potential PET-OMat, relaxations of a supercell with a vacancy (79 atoms, 5 defect positions): 84 s on 16 vCPUs (AMD EPYC).", "r²SCAN relaxation in a fixed cell, 13 runs (9 k-points): from 20 s (80 atoms, 4 steps) to 98 s (79 atoms, spin-polarised, 6 steps) on 16 vCPUs, summing to 12 min.", "r²SCAN single point, 20 runs (79 atoms, spin-polarised): from 23 s (9 k-points) to 2.2 min (16 k-points) on 16 vCPUs (Intel Xeon), summing to 16 min.", "r²SCAN single point, 2 runs (40 atoms): 28 s (18 k-points) and 44 s (32 k-points) on 4 vCPUs (Intel Xeon).", "Together these used 7.8 vCPU-hours.", "Its runs, timed or not, include those on the perfect crystal, but not any shared ones behind its element's energy."]}}